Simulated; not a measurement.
{"property": "adsorption energy", "adsorbate": "HiPr-fmd", "adsorbate_name": "N,N'-diisopropylformamidine", "adsorbate_formula": "C7H16N2", "surface": "α-cristobalite SiO₂(101) with 4.9 single silanols per nm²", "series": ["Adsorption of HiPr-fmd on the metals, nitrides and oxides that meet in selective deposition, changing the surface"], "definition": "The energy of the slab with one adsorbate, less those of the relaxed clean slab and the free adsorbate, so that a negative one means binding. It has no zero-point, thermal or spin–orbit term.", "method": "Plane-wave PAW DFT, with a dipole correction and Gaussian smearing of 0.01 eV, extrapolated to none. r²SCAN+rVV10 relaxed the slabs at a cutoff of 570 eV with the Γ point. rev-vdW-DF2, RPBE-D3, HSE06-D3 and ωB97M-V are self-consistent single points on those structures, at 510 eV (570 for ωB97M-V). D3 is the dftd3 library's, with zero damping for RPBE and Becke–Johnson damping for HSE06. The free adsorbate is in a box, at Γ, relaxed from a conformer that the learned potential OrbMol chose. The DFT code's cutoffs are the middle of a smooth edge, and its single points have its search for lower electronic states. The slab's runs have no spin, and that with the adsorbate was tested for a magnetic state.", "slab": "The slab was cut from the bulk crystal, with two sheets of tetrahedra. Its lowest layers are held at the bulk's places, and their cut bonds are capped with H. Its top was annealed with the learned potential PET-MAD-S 1.6, and r²SCAN+rVV10 then chose among several forms. Its cell has 64 O, 32 Si and 16 H, and one adsorbate on one side, which is 0.61 per nm².", "search": "The learned potential PET-MAD with D3 and another learned potential proposed poses from 240 starts and 48 further moves. DFT took a few steps in 10 trials, and went on to relax 4. The search was for the whole molecule, and didn't look for its reactions, whose products may lie much lower. Starts were put in contact, so a barrier may lie between the gas and a structure here.", "known_errors": "Against 14 measured energies of small molecules on hydroxylated silica, r²SCAN+rVV10 failed our check. It missed them by 0.51 eV on average (95% of their mean), mostly binding too strongly, and changes between like cases by 0.30 eV (326%). The other methods' errors in the energies were 83% in rev-vdW-DF2, 78% in RPBE-D3, 101% in HSE06-D3 and 93% in ωB97M-V. All but one of those cases set a powder against the best site of a small patch of glass, which has deep hollows and strained Si. They leave out additions across a Si–O bond, by a rule made after the first results. On quartz, the one crystal, r²SCAN+rVV10's error was 5%. In 76 adsorptions of molecules on silicon and, less often, its oxide and nitride, mostly weak ones, the mean differences from our values corrected to CCSD(T) were 8% (0.05 eV) for r²SCAN+rVV10, 10% for rev-vdW-DF2, 12% for ωB97M-V, 15% for RPBE-D3 and 17% for HSE06-D3. In 70 random cases, two searches that were at least as thorough as this one differed by over 0.05 eV in five (by up to 1.2 eV, or about 50%), and in a sixth only one of them found a minimum with the molecule whole. So a lower structure is missed in a few per cent or more. In 25 cases, 1.3 to 2 times the area moved the energy by 0.02 eV on average (1%), and 0.19 at most. In 27 cases on nine crystalline faces, a slab half as thick again moved it by 0.01 eV on average (1%) and 0.08 at most, but on rutile TiO₂(110) the thickness moved it by up to 0.3 eV (12%).", "adsorption_energy_eV": {"r²SCAN+rVV10": -1.22, "rev-vdW-DF2": -1.13, "RPBE-D3": -1.13, "HSE06-D3": -1.23, "ωB97M-V": -1.16}, "agreement": "The 5 functionals agree on the sign. They span 0.10 eV, or 8% of r²SCAN+rVV10's value.", "log10_of_the_desorption_rate_per_s": {"about": "Only an estimate, which takes the binding energy for the barrier. Its prefactor of 1e16 per second is assumed, and could be off by two or three powers of ten. Each 0.1 eV of error in the energy is about another, and r²SCAN+rVV10 mostly binds too strongly, so the true rate is probably higher, and may lie outside the range. A reaction may come first.", "150 °C": {"r²SCAN+rVV10": 1, "range_over_the_functionals": [1, 3]}, "300 °C": {"r²SCAN+rVV10": 5, "range_over_the_functionals": [5, 6]}}, "in_r²SCAN+rVV10": {"geometry": {"about": "A bond here is a distance within 0.4 Å of the sum of two covalent radii, or 0.3 Å with H.", "binding": "No atom of it is within bonding distance of the surface. It accepts 1 hydrogen bond.", "hydrogen_bonds_ang": [{"surface O–H···N": 1.5}], "height_of_its_lowest_N_over_the_outermost_O_ang": 1.35, "its_most_changed_bonds_free_and_adsorbed_ang": {"C–N": [[1.362, 1.344], [1.451, 1.467], [1.272, 1.288], [1.458, 1.465]]}, "largest_move_in_the_slab_but_for_H_ang": {"O": 0.41}, "shortest_distance_to_its_periodic_images_ang": 6.08}, "parts_of_the_energy_eV": {"straining_the_slab": 0.46, "straining_the_adsorbate": 0.2, "between_its_periodic_images_without_the_slab": 0.0, "joining_the_two_in_those_shapes": -1.88}, "rVV10's_term_within_the_whole_eV": -0.48, "bader_charges_e": {"net_on_the_adsorbate's_atoms": 0.12, "at_its_closest_bonds_before_and_after": {"surface H (which had bonds to 1 O)": [0.62, 0.62], "adsorbate N (which had bonds to 2 C)": [-1.27, -1.3]}}, "dipole_of_the_free_adsorbate_debye": 2.17, "shift_of_the_vacuum_level_on_adsorption_eV": -0.34, "other_relaxed_structures": [{"binding": "No atom of it is within bonding distance of the surface. It donates 1 hydrogen bond and accepts 1 hydrogen bond.", "energy_from_the_same_zero_eV": -1.1}], "structure": {"about": "In Å, from the slab's nearest atom, with z along the outward normal.", "cell_ang": [[12.857, 0.0, 0.0], [-2.052, 12.692, 0.0], [0.0, 0.0, 32.0]], "adsorbate": ["C 1.79 -1.30 2.00", "C 0.82 -2.01 1.06", "C 0.55 -3.43 1.53", "N -0.36 -1.15 0.90", "C -1.55 -1.60 1.08", "N -2.66 -0.84 1.10", "C -2.70 0.62 0.99", "C -4.16 1.05 1.05", "C -1.91 1.29 2.11", "H 1.38 -1.27 3.01", "H 2.74 -1.83 2.03", "H 1.97 -0.28 1.68", "H 1.30 -2.07 0.07", "H -0.09 -3.98 0.84", "H 1.50 -3.96 1.59", "H 0.09 -3.44 2.52", "H -1.75 -2.66 1.26", "H -3.54 -1.33 0.99", "H -2.27 0.92 0.03", "H -4.61 0.75 2.00", "H -4.74 0.61 0.23", "H -4.23 2.14 0.96", "H -1.96 2.37 1.99", "H -2.34 1.03 3.08", "H -0.86 0.98 2.10"], "nearest_atoms_of_the_slab": ["H 0.00 0.00 0.00", "H 2.66 0.80 -0.27", "O -5.27 -2.18 -0.36", "O -3.95 -0.56 -1.84", "O 0.33 0.64 -0.79", "O 0.92 -1.43 -2.38", "O -3.34 3.81 -0.83", "O -1.84 -5.48 -0.47", "O -2.77 1.76 -2.44", "O -0.27 -3.76 -1.81", "H 3.85 -1.68 -0.61", "O 3.98 -2.62 -0.76", "H -2.41 3.81 -0.55", "O 3.60 0.82 -0.49", "Si -2.89 0.19 -2.80", "Si 0.78 -2.99 -2.78", "H -1.53 -6.39 -0.35", "O -1.43 -0.45 -2.57", "Si -5.21 -1.57 -1.87", "H -5.99 -2.79 -0.17", "Si -1.53 -4.77 -1.90", "O 2.24 -3.64 -2.59", "H 0.12 3.07 -0.40", "Si 0.10 -0.04 -2.24", "O -6.57 -0.77 -2.23", "O -0.22 3.96 -0.51", "Si -3.61 3.13 -2.30", "O -5.16 2.76 -2.50"]}}, "orbital_levels_from_the_vacuum_eV": {"about": "A thin slab's edges differ from a thick crystal's, and may be those of either face. An empty level within 1.2 eV of the vacuum is left out.", "r²SCAN+rVV10": {"clean_slab_over_the_whole_zone": {"highest_filled": -8.31, "lowest_empty": -1.59}, "free_adsorbate": {"highest_filled": -5.3}, "with_the_adsorbate_on_the_mesh": {"highest_filled": -5.81, "lowest_empty": -1.26, "shares_of_those_on_the_adsorbate": [0.97, 0.13]}}, "HSE06": {"clean_slab_over_the_whole_zone": {"highest_filled": -9.17, "lowest_empty": -1.4}, "free_adsorbate": {"highest_filled": -5.9}, "with_the_adsorbate_on_the_mesh": {"highest_filled": -6.39, "shares_of_those_on_the_adsorbate": [0.97]}}}, "runs_below": "They are those on the slab with its adsorbate, and any that ran out of memory. The references' had like inputs, and are left out with their warnings. The first steps were stopped after six on purpose, which the DFT code can call a failure.", "run_times": ["relaxations with a learned potential, and not DFT (137 atoms): 60 s on one shared H100.", "search for poses with the learned potential PET-MAD-S 1.6.0 and D3 (137 atoms): 1,360 s on 16 vCPUs (Intel Xeon).", "r²SCAN+rVV10 first steps from several poses in the DFT code, 3 runs (137 atoms): 336 to 570 s each on 8 vCPUs (AMD EPYC).", "r²SCAN+rVV10 relaxation, 4 runs (137 atoms): 244 to 1,070 s each on 8 vCPUs (Intel Xeon).", "run in the DFT code that needed more memory, 2 runs: 85 to 115 s each on 8 vCPUs (AMD EPYC).", "r²SCAN+rVV10 single point, 2 runs (137 atoms): 69 to 157 s each on 16 vCPUs (AMD EPYC).", "rev-vdW-DF2 and RPBE single points (137 atoms): 53 s on 8 vCPUs (AMD EPYC).", "HSE06 single point (137 atoms): 16 s on one H200.", "ωB97M-V single point (137 atoms): 23 s on one H200."]}